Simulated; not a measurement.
{"formula": "ZrTi2Ni6", "space_group": "P-1", "property": "Bader charges", "method": {"name": "r²SCAN, with Bader's analysis of the density", "program": "our DFT code", "known_error": "In our tests on over 100 crystals, our DFT code's and VASP's mean charges of an element differed by 0.01 e in the median, and by about 0.3 e at most, in perchlorates, where our DFT code's match a calculation with all the electrons."}, "notes": ["A Bader charge is not an oxidation state: in a salt it's usually smaller, and in an alloy it also counts how the atoms share the space.", "Our own script averages the atoms' charges, and gives any maximum of the density on a bond between two like atoms of a non-metal or metalloid to those atoms.", "Electrons between the atoms, as in an electride, count as an atom's unless the density has a maximum there."], "structure": {"cell": {"a": 4.397, "b": 4.527, "c": 6.232, "alpha": 76.91, "beta": 73.04, "gamma": 87.53}, "sites": [["Zr", "1a", 0, 0, 0], ["Ti", "2i", 0.337, 0.6705, 0.3347], ["Ni", "2i", 0.1161, 0.568, 0.7552], ["Ni", "2i", 0.2282, 0.1303, 0.5326], ["Ni", "2i", 0.4472, 0.2341, 0.1048]], "relaxed_in": "r²SCAN", "starting_structure": "a calculated one from the Alexandria database"}, "values": {"mean_charges_e": {"Zr": 1.47, "Ti": 1.38, "Ni": -0.7}, "mean_basin_volumes_Å3": {"Zr": 12.7, "Ti": 9.5, "Ni": 14.0}}, "ground_state": {"method": "r²SCAN", "program": "our DFT code", "energy_above_hull_meV_per_atom": 109, "magnetic_order": "none"}, "run_times": {"this_property": ["Our DFT code, r²SCAN single point with Bader charges (9 atoms, 847 k-points): 39 s on 16 vCPUs (AMD EPYC)."]}}